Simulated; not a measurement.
{"formula": "InAs", "space_group": "P6_3mc", "property": "point defect", "of": {"defect": "As on In's site"}, "method": {"name": "r²SCAN+rVV10 supercell at one k-point, searched from several starting structures in PBEsol, corrected for its size, and set against HSE06's band edges", "program": "VASP 6.6.1, with our DFT code for the band edges and the permittivity, and pydefect 0.10.1 for the correction", "known_error": "This sort of defect wasn't checked systematically, but donors' levels deeper than 0.1 eV were 0.4 eV from measured ones on average, and anion vacancies' 0.6 eV; formation energies were 0.5 eV off for Schottky and Frenkel pairs, nearly all in halides, and a like calculation of neutral oxygen vacancies was 0.8 eV off."}, "caution": "Some of these results are doubtful; see the notes after them.", "values": {"host_band_gap_eV": 0.47, "stable_charges": [2, 1, 0], "further_charges_may_be_stable": true, "transition_levels": [{"charges": "+2/+1", "above_valence_band_eV": 0.13, "below_conduction_band_eV": 0.34}, {"charges": "+1/0", "above_valence_band_eV": null, "below_conduction_band_eV": null}], "formation_energy_with_fermi_level_at_valence_band_top_eV": {"+2": 0.82, "+1": 0.95, "0": null}, "formation_energy_with_fermi_level_in_mid_gap_eV": 1.18, "growth_for_these_energies": {"favours_the_defect": "most", "chemical_potentials_from_elements_at_0_K_eV": {"As": 0.0, "In": -0.71}, "in_equilibrium_with": ["elemental As"]}, "opposite_growth": {"chemical_potentials_from_elements_at_0_K_eV": {"As": -0.71, "In": 0.0}, "in_equilibrium_with": ["elemental In"], "adds_to_formation_energy_eV": 1.41}, "unpaired_electrons": {"+2": 0, "+1": 1}}, "structure": {"cell": {"a": 4.291, "c": 7.054}, "sites": [["In", "2b", "1/3", "2/3", 0], ["As", "2b", "1/3", "2/3", 0.3743]], "relaxed_in": "r²SCAN+rVV10", "starting_structure": "a calculated one from the Open Quantum Materials Database"}, "ground_state": {"method": "r²SCAN+rVV10", "program": "our DFT code", "energy_above_hull_meV_per_atom": 7, "magnetic_order": "none"}, "notes_on_the_results": {"notes": ["Charges from +2 to −2 were calculated, in a supercell of 48 atoms whose images lie 11.1 Å apart. There, at one mean-value k-point, away from Γ, VASP relaxed 16 defect structures with PBEsol, and then, with r²SCAN+rVV10, the best at each charge that the defect held. A relaxation stops, often at its first step in the second functional, once it is predicted to gain under 4 meV more in the first or 8 meV in the second, and that gain is counted. One that runs out of steps may have up to 50 meV left. The size correction (after Kumagai and Oba) uses a static permittivity of 13.1 to 14.5 by axis, from our DFT code's perturbation theory with r²SCAN. That functional gives this crystal a direct gap of only 0.21 eV, so the permittivity is a rough one, from a coarse k-mesh that avoids the points of high symmetry.", "Aligned by the mean electrostatic potential, HSE06's valence-band top lies 0.14 eV below r²SCAN+rVV10's, and its conduction-band bottom 0.15 eV above r²SCAN+rVV10's, whose gap is 0.18 eV with the supercell's settings. Unless it is said below, a deep level stays put while those edges move, so its depth changes by that edge's shift.", "The level (+1/0) isn't given: a further electron may well be held like the one before it, but this method can't show how deeply. It isn't known whether the defect can turn negative.", "At a charge of +2, it has 4 As at 2.48 to 2.51 Å, where In had 4 As at 2.63 Å. At a charge of +1, with one unpaired electron and 78% of the atoms' spin on five As, it has 4 As at 2.54 to 2.58 Å, where In had 4 As at 2.63 Å.", "That near the valence-band top, and at so high a charge, (+2/+1) may not lie in the gap at all, given the error of the correction for the cell's size. Not every starting structure settled in the search for a distortion that traps an electron at a charge of +2, so a lower state at a charge of +1 may have been missed.", "These further numbers aren't settled. By r²SCAN+rVV10's own states, at +2, +1, 0, −1 and −2, (+1/0) lies 0.02 eV inside the conduction band.", "These numbers aren't settled, and are only for information. With the Fermi level at the valence-band top, the formation energy came out at 1.41 eV or less at a charge of 0 and 4.39 eV at −2. A bound isn't a run's energy, but that of the next charge with a weakly bound carrier added.", "With the Fermi level at the valence-band top, the formation energy is 2.85 eV at a charge of −1. By these runs that charge is never stable, and in a larger cell the defect may not keep it.", "The level (+2/+1) lies inside r²SCAN's own valence band, and would leave the gap if it moved with that edge to HSE06's. Only the nearest neighbours are listed, so longer bonds may be left out.", "The remaining notes are on the crystal's structure and ground state.", "The crystal lies 7 meV per atom above another structure of this formula, a measured one (COD 1537448) in space group F-43m.", "In r²SCAN+rVV10, a gap as narrow as this crystal's is often half the real one, or less."]}, "run_times": {"this_property": ["Our DFT code, r²SCAN single point, 2 runs (4 atoms): 6 s (108 k-points) and 10 s (486 k-points) on 4 vCPUs (Intel Xeon).", "Our DFT code, r²SCAN single point with band energies, 3 runs (4 atoms): from 6 s (245 k-points, bands at 3 k-points) to 14 s (245 k-points, bands at 112 k-points) on 4 vCPUs, summing to 28 s.", "Our DFT code, HSE06 single point (4 atoms, 196 k-points): 16 s on 16 vCPUs (AMD EPYC).", "Our DFT code, HSE06 single point with band energies (4 atoms, 196 k-points, bands at 3 k-points): 43 s on 16 vCPUs (AMD EPYC).", "Our DFT code, r²SCAN DFPT permittivity and Born charges with their ground state (4 atoms, 75 k-points): 95 s on 4 vCPUs (AMD EPYC).", "Our DFT code, r²SCAN DFPT Γ-point phonons with their ground state (4 atoms, 75 k-points): 3.8 min on 4 vCPUs (AMD EPYC).", "pydefect, finite-size charge corrections, 15 runs: 2 s each on 4 vCPUs (Intel Xeon), summing to 30 s.", "Its runs, timed or not, include those on the perfect crystal, and any on an element, but not those behind its hull of competing phases."]}}